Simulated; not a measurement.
{"formula": "Mg2Ti3O8", "space_group": "P6_3mc", "property": "large polarons", "method": {"name": "r²SCAN, by Fröhlich's model and Feynman's solution of it, from the band masses, the Born charges and the vibrations at Γ", "program": "dft", "known_error": "In our tests on six simple semiconductors and halides, the electrons' coupling lay within 20% of the value that follows from measurements in five (listed by Devreese, arXiv:cond-mat/0004497) and was half of it in CuCl (whose measured phonon we took from memory), and holes, edges of d or f bands and compounds of Pb, Bi or Po weren't tested."}, "notes": ["Masses are in electron masses, at the polar phonons' energy from each band edge, and α is the Fröhlich coupling. The model leaves out short-range forces, which can trap a carrier whatever its α.", "Here k is in the reciprocal vectors of the cell that is given.", "The remaining notes are on the crystal's structure and ground state.", "In a wide-gap oxide of Ti, V, Nb, Ta, Mo or W, the gap in r²SCAN is typically 0 to 15% below the measured edge of absorption, by our tests."], "caution": "Some of these results are doubtful; see the notes after them.", "values": {"electron_frohlich_coupling": null, "electron_polaron_binding_meV": null, "electron_polaron_mass_m_e": null, "hole_frohlich_coupling": null, "hole_polaron_binding_meV": null, "hole_polaron_mass_m_e": null, "mean_longitudinal_polar_phonon_meV": null}, "structure": {"cell": {"a": 5.915, "c": 9.341}, "sites": [["Mg", "2b", "1/3", "2/3", 0], ["Mg", "2b", "1/3", "2/3", 0.3931], ["Ti", "6c", 0.1628, 0.8372, 0.6726], ["O", "2a", 0, 0, 0.0649], ["O", "2b", "1/3", "2/3", 0.7856], ["O", "6c", 0.1634, 0.8366, 0.2713], ["O", "6c", 0.4811, 0.5189, 0.5503]], "relaxed_in": "r²SCAN", "starting_structure": "a calculated one from the Materials Project"}, "ground_state": {"method": "r²SCAN", "program": "dft", "energy_above_hull_meV_per_atom": 48, "magnetic_order": "none"}, "notes_on_the_results": {"notes": ["A vibration at Γ is imaginary, at 84i cm⁻¹, so the crystal would distort. That vibration's kinetic energy is 98% Ti.", "ε∞ is 4.59. What follows is for the undistorted crystal, and leaves out any vibration that stays imaginary with the long wave's own field. By the others, 1/ε∞ − 1/ε₀, as a mean over directions, is 0.199. The longitudinal polar modes that screen most lie between 51 and 95 meV. Of all this, only ε∞ counts as a value.", "Electrons, at Γ: the conductivity mass is 2.9, and α uses ⟨√m⟩² = 3.7, over 4 bands. Summed over the polar modes, α is 5.44, and with a mean phonon of 74 meV the length √(ħ/2mω) is 3.7 Å. The polaron is bound by 439 meV, and its mass is 60. With the band's anisotropy, the coupling is taken to add to the polaron's mass as α = 7.45 would in a round band. The bands' mixing, which is left out, would make the polaron heavier. By direction and band, the masses run from about 1.2 to 51 or more, so one mass stands for them only roughly. The polaron's mass is unsure, since at so strong a coupling it rises steeply with any error in α, and the carrier may trap itself. None of these numbers for the electrons counts as a value, since the crystal would distort.", "Holes, at a point near k = (0.21, 0.17, 0): the conductivity mass is 0.84, and α uses ⟨√m⟩² = 6.7. Summed over the polar modes, α is 6.90, and with a mean phonon of 78 meV the length √(ħ/2mω) is 2.7 Å. The polaron is bound by 617 meV, and its mass is 1.8. With the band's anisotropy, the coupling is taken to add to the polaron's mass as α = 3.58 would in a round band. By direction and band, the masses run from about 2.3 to 34 or more, so one mass stands for them only roughly. The polaron's binding and mass are unsure, since so strongly coupled a carrier may well trap itself and hop, which a large polaron's model doesn't describe. None of these numbers for the holes counts as a value, since the crystal would distort, and since in some directions their band turns back short of the energy at which its mass is fitted, which can make the conductivity mass several times too light.", "The remaining notes are on the crystal's structure and ground state.", "Learned potentials relaxed some other structures of this formula and put them higher, and DFT didn't calculate them, so one may still be lower."]}, "run_times": {"this_property": ["r²SCAN DFPT Γ-point phonons, permittivity and Born charges with their ground state (26 atoms, 48 k-points, further k-points of its own for the field's response): 72 s on 16 vCPUs (AMD EPYC).", "r²SCAN single point with band energies, 2 runs (26 atoms, 48 k-points): 12 s (bands at 42 k-points) and 32 s (bands at 197 k-points) on 16 vCPUs (AMD EPYC).", "r²SCAN single point with band energies, 3 runs (26 atoms, 48 k-points): from 11 s (bands at 1 k-point) to 16 s (bands at 10 k-points) on 4 vCPUs (AMD EPYC), summing to 41 s.", "Together these used 34 vCPU-minutes."]}}